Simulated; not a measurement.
{"formula": "C12H18N4O", "space_group": "P-1", "property": "effective masses", "method": {"name": "r²SCAN+rVV10 without spin–orbit coupling or phonons, as the bare bands' conductivity masses, averaged over each edge's carriers at 300 K", "program": "The DFT code and BoltzTraP2 26.3.1"}, "notes": ["A carrier's mass is the harmonic mean over directions.", "The distance to the next band is the least at one k-point, among the states within 0.1 eV of the edge.", "Values are capped at 50 mₑ. A heavier mass is only rough, and the interpolation's noise can make it far too light.", "Coordinates of k are in the reciprocal axes of the conventional cell.", "The remaining notes are on the crystal's structure and ground state.", "In a crystal of molecules, the gap in r²SCAN+rVV10 was typically 35 to 45% narrower than by G₀W₀ in our tests."], "caution": "Some of these results are doubtful; see the notes after them.", "values": {"electron_mass_mₑ": 4.3, "electron_masses_by_direction_mₑ": {"at 14° from b": 2.0, "at 17° from c": 8.7, "at 11° from the normal to the bc plane": 12}, "electron_density_of_states_mass_mₑ": 5.5, "effective_density_of_conduction_states_at_300_K_per_cm3": 3.2e+20, "conduction_bottom_at": "zone-boundary point k = (0, 0.5, 0)", "distance_to_the_next_conduction_band_eV": 0.04, "hole_mass_mₑ": 7.0, "hole_masses_by_direction_mₑ": {"at 6° from [1−11]": 3.2, "at 16° from [1−1−1]": 10, "at 25° from the normal to the bc plane": "over 50"}, "hole_density_of_states_mass_mₑ": 9.1, "effective_density_of_valence_states_at_300_K_per_cm3": 6.9e+20, "valence_top_at": "zone-boundary point k = (0, 0, 0.5)", "distance_to_the_next_valence_band_eV": 0.0}, "structure": {"cell": {"a": 7.309, "b": 8.593, "c": 10.692, "alpha": 99.48, "beta": 104.81, "gamma": 112.24}, "sites": [["C", "2i", 0.0182, 0.1681, 0.3622], ["C", "2i", 0.0915, 0.3151, 0.4923], ["C", "2i", 0.1706, 0.6417, 0.8764], ["C", "2i", 0.1809, 0.9055, 0.8845], ["C", "2i", 0.1939, 0.4875, 0.9104], ["C", "2i", 0.2131, 0.0907, 0.9184], ["C", "2i", 0.2434, 0.8111, 0.9641], ["C", "2i", 0.3386, 0.954, 0.332], ["C", "2i", 0.3531, 0.2123, 0.311], ["C", "2i", 0.3723, 0.7938, 0.332], ["C", "2i", 0.3998, 0.3839, 0.2824], ["C", "2i", 0.4554, 0.1067, 0.3022], ["H", "2i", 0.0416, 0.657, 0.5041], ["H", "2i", 0.0437, 0.1814, 0.6195], ["H", "2i", 0.0663, 0.1002, 0.9133], ["H", "2i", 0.0982, 0.9514, 0.6291], ["H", "2i", 0.0704, 0.4144, 0.9472], ["H", "2i", 0.1837, 0.398, 0.8211], ["H", "2i", 0.2161, 0.4359, 0.4923], ["H", "2i", 0.2736, 0.158, 0.8488], ["H", "2i", 0.2619, 0.7048, 0.3691], ["H", "2i", 0.2751, 0.3727, 0.1941], ["H", "2i", 0.3267, 0.1609, 0.0206], ["H", "2i", 0.3325, 0.861, 0.0709], ["H", "2i", 0.3452, 0.5295, 0.9901], ["H", "2i", 0.345, 0.7212, 0.2295], ["H", "2i", 0.4148, 0.485, 0.3663], ["H", "2i", 0.405, 0.8621, 0.7246], ["H", "2i", 0.4516, 0.569, 0.7361], ["H", "2i", 0.4667, 0.1741, 0.6065], ["O", "2i", 0.169, 0.2627, 0.6038], ["N", "2i", 0.069, 0.6304, 0.75], ["N", "2i", 0.0768, 0.7923, 0.757], ["N", "2i", 0.175, 0.9653, 0.3586], ["N", "2i", 0.1858, 0.123, 0.3462]], "relaxed_in": "r²SCAN+rVV10", "starting_structure": "a measured one from the Crystallography Open Database"}, "ground_state": {"method": "r²SCAN+rVV10", "program": "dft", "energy_above_hull_meV_per_atom": 176, "magnetic_order": "none"}, "notes_on_the_results": {"notes": ["Holes, whose edge lies at the zone-boundary point k = (0, 0, 0.5): 3.20 mₑ at 6° from [1−11], 9.99 at 16° from [1−1−1] and 55 at 25° from the normal to the bc plane, with a harmonic mean of 6.96. Their density-of-states mass, with all bands and valleys, is 9.14 mₑ. At the edge's own wavevector, the next band lies 0.15 eV lower. Among the states within 0.1 eV of the edge, that vertical distance falls to zero.", "HSE06 puts the valence top near k = (0.33, 0.25, −0.5), so the holes' masses may differ from these."], "on_the_method": {"known_error": "We have no test on crystals of molecules or on bands as narrow as its electrons' and holes', whose masses depend strongly on the functional, and whose real carriers often hop as small polarons."}}, "run_times": {"this_property": ["r²SCAN+rVV10 single point with band energies, 6 runs (70 atoms, 18 k-points): from 17 s (bands at 2 k-points) to 1.8 min (bands at 320 k-points) on 16 vCPUs (Intel Xeon), summing to 5.0 min.", "BoltzTraP2, band interpolation and Boltzmann transport (70 atoms, 11 bands, 460 irreducible k-points): 6 s on 4 vCPUs (AMD EPYC).", "Together these used 80 vCPU-minutes."]}}